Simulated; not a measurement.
{"formula": "Ag2AlF5", "space_group": "Immm", "property": "elastic stiffness", "method": {"name": "r²SCAN, from the stresses under strains of about 1% with the atoms relaxed, at 0 K", "program": "dft", "known_error": "In our tests of r²SCAN on semiconductors and insulators without moments, the bulk modulus was typically 6% from the measured one (167 crystals), and the shear modulus 4%, mostly too high (57)."}, "notes": ["The constants are the independent ones, in Voigt's notation, with x along a and y in the plane of a and b.", "The first three moduli are a polycrystal's, as Hill's means of Reuss's and Voigt's bounds, and they give the sound speeds and the Debye temperature. The hydrostatic bulk modulus is a single crystal's, in the limit of zero pressure. The minimum conductivity is Cahill's estimate of what vibrations alone would carry in the same solid fully disordered, at high temperature, and isn't the crystal's.", "An elastically stable crystal can still have unstable vibrations.", "The remaining notes are on the crystal's structure and ground state.", "r²SCAN puts Cu's and Ag's filled d levels too high, so such a compound's gap is typically 1 to 2 eV too narrow, and can close."], "structure": {"cell": {"a": 3.689, "b": 5.639, "c": 9.931}, "sites": [["Ag", "4i", 0, 0, 0.3527], ["Al", "2a", 0, 0, 0], ["F", "2b", 0, 0.5, 0.5], ["F", "8l", 0, 0.2247, 0.128]], "relaxed_in": "r²SCAN", "starting_structure": "a calculated one from the Alexandria database"}, "values": {"bulk_modulus_GPa": 75.1, "shear_modulus_GPa": 23.1, "young_modulus_GPa": 62.8, "poisson_ratio": 0.36, "elastically_stable": true, "elastic_constants_GPa": {"C11": 181, "C12": 87.8, "C13": 37.6, "C22": 122, "C23": 38.0, "C33": 93.8, "C44": 10.8, "C55": 15.7, "C66": 27.6}, "density_g_per_cm3": 5.43, "hydrostatic_bulk_modulus_GPa": 69.8, "bulk_modulus_bounds_GPa": [69.8, 80.3], "shear_modulus_bounds_GPa": [19.8, 26.3], "universal_anisotropy_index": 1.8, "bulk_over_shear_modulus": 3.25, "young_moduli_along_x_y_z_GPa": [116, 74.4, 81.0], "linear_compressibilities_along_x_y_z_per_TPa": [1.66, 4.46, 8.19], "longitudinal_sound_speed_km_per_s": 4.42, "transverse_sound_speed_km_per_s": 2.06, "mean_sound_speed_km_per_s": 2.32, "debye_temperature_K": 295, "minimum_lattice_thermal_conductivity_W_per_m_K": 0.86}, "ground_state": {"method": "r²SCAN", "program": "dft", "energy_above_hull_meV_per_atom": 0, "magnetic_order": "none"}, "run_times": {"this_property": ["r²SCAN relaxation in a fixed cell for the elastic constants, 6 runs (8 atoms, 192 k-points): from 7 s (4 steps) to 8 s (3 steps) on 16 vCPUs (AMD EPYC), summing to 46 s.", "r²SCAN relaxation in a fixed cell for the elastic constants (8 atoms, 192 k-points, 1 step): 9 s on 4 vCPUs (AMD EPYC).", "Together these used 13 vCPU-minutes."]}}